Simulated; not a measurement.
{"formula": "K3Cu2HP4O14", "space_group": "P-1", "property": "magnetic ground state among collinear orders", "method": {"name": "r²SCAN", "program": "dft", "known_error": "On insulators without a U in our tests, it told rightly whether a magnet has a net moment or is an antiferromagnet in 124 of 135, missed measured ordered moments by 0.4 μB on average, and gave an order to 9 of 22 that really have none. Its competing phases and elements may have used one too. Put on one zero, their energies agreed within 0.13 meV per atom in nine of ten, but about one magnetic run in fifty ended in another state."}, "notes": ["The moments are spins alone, and a site's is that within a sphere whose radius is about 0.4 of its atom's shortest bond.", "A label such as O1 counts that element's sites, in the structure's order."], "caution": "Some of these results are doubtful; see the notes after them.", "values": {"magnetic_order": "antiferromagnetic", "kind_of_order_is_decided_in_this_method": true, "net_moment_μB_per_formula_unit": 0.0, "site_moments_μB": {"Cu": [0.72, -0.72], "O1": [0.05, -0.05], "O2": [0.04, -0.04], "O3": [0.04, -0.04], "O4": [0.05, -0.05]}, "list_of_orders": [{"order": "the ground state's order (spins opposed in all of the Cu–Cu pairs at 5.26 Å, all at 5.54 Å, none at 6.24 Å and none at 7.59 Å)", "energy_meV_per_magnetic_atom": -13.9}, {"order": "spins opposed in all of the Cu–Cu pairs at 5.26 Å, all at 5.54 Å, none at 6.24 Å and all at 7.59 Å", "energy_meV_per_magnetic_atom": -13.9}, {"order": "spins opposed in all of the Cu–Cu pairs at 5.26 Å, all at 5.54 Å, all at 6.24 Å and none at 7.59 Å", "energy_meV_per_magnetic_atom": -13.8}, {"order": "spins opposed in all of the Cu–Cu pairs at 5.26 Å, none at 5.54 Å, all at 6.24 Å and none at 7.59 Å", "energy_meV_per_magnetic_atom": -13.8}, {"order": "parallel spins", "energy_meV_per_magnetic_atom": 0}]}, "structure": {"cell": {"a": 5.263, "b": 5.542, "c": 12.717, "alpha": 90.64, "beta": 100.43, "gamma": 117.07}, "sites": [["K", "1a", 0, 0, 0], ["K", "2i", 0.204, 0.852, 0.5637], ["Cu", "2i", 0.0249, 0.7676, 0.2798], ["H", "1e", 0.5, 0.5, 0], ["P", "2i", 0.412, 0.466, 0.3411], ["P", "2i", 0.4386, 0.7055, 0.1484], ["O", "2i", 0.2357, 0.1171, 0.8094], ["O", "2i", 0.2539, 0.378, 0.6232], ["O", "2i", 0.255, 0.8389, 0.1696], ["O", "2i", 0.2694, 0.6353, 0.3733], ["O", "2i", 0.2865, 0.1846, 0.3765], ["O", "2i", 0.3438, 0.4339, 0.2106], ["O", "2i", 0.3646, 0.6025, 0.0293]], "relaxed_in": "r²SCAN", "starting_structure": "a calculated one from the Materials Project"}, "ground_state": {"method": "r²SCAN", "program": "dft", "energy_above_hull_meV_per_atom": 0}, "notes_on_the_results": {"notes": ["By their coarse meshes of k-points, the list's energies can be several meV off.", "Spins are opposed in all of the Cu–Cu pairs at 5.26 Å and in all at 5.54 Å. The spins form alternating (1 −1 1) layers, 4.1 Å apart.", "This is the lowest state found from 17 collinear starts. The list's distances and energies, per Cu, are from rougher runs with fewer k-points, on the structure relaxed from parallel spins. With the full k-points, and relaxed only where that promised a gain, this state lies 13.9 meV per Cu below parallel spins. Relaxing this order promised next to no gain, so its structure is the one to which the parallel start relaxed. The list leaves out further states, from −13.8 up.", "Without a U, the gap in r²SCAN of a compound with moments on an open d shell can be several times too narrow."]}}